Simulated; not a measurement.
{"formula": "Ba3InRuIrO9", "space_group": "P6_3mc", "property": "Mössbauer parameters", "of": {"nucleus": "99Ru"}, "method": {"name": "r²SCAN", "program": "dft", "known_error": "In our tests its isomer shifts missed 11 measured ones by 0.06 mm/s on average, of a range of 1.9."}, "notes": ["The parameters are for atoms at rest. Velocities are for the γ ray of 89.4 keV. The coupling is eQVzz, for the excited level's tabulated quadrupole moment Q of +231 mb (Stone, IAEA, INDC(NDS)-0833, 2021).", "The hyperfine field rests on the calculated magnetic order, leaves out its orbital and dipolar parts, which can be as large, and isn't given as a value. In our tests on two oxides, with parallel spins, it was 0.9 and 2.9 times the measured one.", "The isomer shift is against Ru metal, from the density at the nucleus by a straight line that is fitted to the measured shifts of 11 sites. Four of those are complex ions, which we calculated in salts of our own choice. We haven't compared this nucleus's calculated couplings with measured ones.", "Spin–orbit coupling is left out, which can move the gradients at and beside In and Ir. In our tests it moved some heavy elements' by next to nothing, and Bi's in Bi₂Se₃ by over half.", "The gradients are those of the magnetic state, whose order, uneven filling of the orbitals or slight distortion can give a site a gradient or an asymmetry that the structure's symmetry forbids.", "The gradient at Ru depends on how its open d shell is filled, which spin–orbit coupling, left out here, can change. In our tests on four salts of Fe with nearly degenerate d orbitals, the splittings were mostly 1.6 to 3 times too large.", "The remaining notes are on the crystal's structure and ground state.", "The magnetic orders were compared without spin–orbit coupling, which is strong on Ru, and can change which is lowest.", "r²SCAN can choose the wrong magnetic order, or give one to a crystal that really has none."], "caution": "The crystal's structure or ground state is in some doubt; see the notes after the results.", "structure": {"cell": {"a": 5.83, "c": 14.35}, "sites": [["Ba", "2a", 0, 0, 0], ["Ba", "2b", "1/3", "2/3", 0.1581], ["Ba", "2b", "1/3", "2/3", 0.8347], ["In", "2a", 0, 0, 0.2486], ["Ru", "2b", "1/3", "2/3", 0.4106], ["Ir", "2b", "1/3", "2/3", 0.5851], ["O", "6c", 0.1737, 0.8263, 0.3353], ["O", "6c", 0.1735, 0.8265, 0.6658], ["O", "6c", 0.4892, 0.5108, 0.4965]], "relaxed_in": "r²SCAN", "starting_structure": "a calculated one from the Materials Project"}, "values": {"sites": {"Ru": {"isomer_shift_mm_per_s": -0.03, "quadrupole_coupling_mm_per_s": 0.21, "Vzz_1e21_V_per_m2": 2.74, "asymmetry": 0.12, "Vzz_axis": "along c", "contact_hyperfine_field_T": null}}}, "ground_state": {"method": "r²SCAN", "program": "dft", "energy_above_hull_meV_per_atom": 10, "magnetic_order": "antiferromagnetic"}, "notes_on_the_results": {"notes": ["At Ru the calculation gives a contact hyperfine field of size 34.7 T.", "By Löwdin's projections, Ru's d orbitals hold 6.10 electrons, and dxy + dx²−y² − (dxz + dyz)/2 − dz² is +0.04, with z along the axis of Vzz. These counts move charge from anions to cations, so they compare only between sites with like neighbours, and to about 0.03 electron. A positive imbalance makes Vzz more positive, but uneven p orbitals, which aren't counted, often outweigh it.", "The remaining notes are on the crystal's structure and ground state.", "The ground state's band edges weren't searched for again with spin–orbit coupling, so its gap with that may be too wide.", "Without a U, the gap in r²SCAN of a compound with moments on an open d shell can be several times too narrow."]}, "run_times": {"this_property": ["r²SCAN single point with electric field gradients (60 atoms, 72 k-points, spin-polarised): 6.3 min on 16 vCPUs (AMD EPYC).", "r²SCAN single point (60 atoms, 72 k-points, spin-polarised): 6.5 min on 16 vCPUs (AMD EPYC).", "Together these used 3.4 vCPU-hours."]}}